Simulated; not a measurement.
{"formula": "La6SnBi2Te3", "space_group": "C2/m", "property": "Bader charges", "method": {"name": "r²SCAN+rVV10, with Bader's analysis of the density", "program": "our DFT code", "known_error": "In our tests on over 100 crystals, our DFT code's and VASP's mean charges of an element differed by 0.01 e in the median, and by about 0.3 e at most, in perchlorates, where our DFT code's match a calculation with all the electrons."}, "notes": ["A Bader charge is not an oxidation state: in a salt it's usually smaller, and in an alloy it also counts how the atoms share the space.", "Our own script averages the atoms' charges, and gives any maximum of the density on a bond between two like atoms of a non-metal or metalloid to those atoms.", "Electrons between the atoms, as in an electride, count as an atom's unless the density has a maximum there.", "The values leave out spin–orbit coupling."], "structure": {"cell": {"a": 20.144, "b": 4.632, "c": 9.252, "beta": 102.93}, "sites": [["La", "4i", 0.1629, 0, 0.0829], ["La", "4i", 0.167, 0, 0.582], ["La", "4i", 0.5001, 0, 0.2411], ["Sn", "2a", 0, 0, 0], ["Bi", "4i", 0.333, 0, 0.6656], ["Te", "2c", 0, 0, 0.5], ["Te", "4i", 0.332, 0, 0.1666]], "relaxed_in": "r²SCAN+rVV10", "starting_structure": "a calculated one from the Alexandria database"}, "values": {"mean_charges_e": {"La": 1.54, "Sn": -1.82, "Bi": -1.61, "Te": -1.39}, "mean_basin_volumes_Å3": {"La": 25.1, "Sn": 45.1, "Bi": 46.0, "Te": 44.4}}, "ground_state": {"method": "r²SCAN+rVV10", "program": "our DFT code", "energy_above_hull_meV_per_atom": 9, "magnetic_order": "none"}, "run_times": {"this_property": ["Our DFT code, r²SCAN+rVV10 single point with Bader charges (12 atoms, 240 k-points): 31 s on 16 vCPUs (AMD EPYC)."]}}